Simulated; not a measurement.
{"material": "amorphous SiO₂/largely crystalline HfO₂ with an oxide layer of 50% Be and 50% Ga", "family": "dipole layers between amorphous silica and largely crystalline hafnia", "design": {"dopant": "Be", "codopant": "Ga", "share": 50}, "added_cations_1e14_per_cm2": {"Be": 3.63, "Ga": 3.63}, "method": "Learned potentials made this structure. NEP89 quenched the two films, and PET-MAD relaxed them, and then, with every mass set to 25 u, melted the middle of the stack at 5000 K, held it at 3200 K for 4.5 ps, cooled it to 1400 K in 9 ps and then to 100 K, and relaxed it. r²SCAN at 500 eV (PAW, Γ point, dipole correction) then relaxed it for up to 12 steps, towards 0.12 eV/Å. Atoms tagged 0 stayed where the potentials put them, and those tagged 2 moved as one body. The undoped stacks' and crystalline oxides' values were calculated beforehand in the DFT code, with the same PAW files. A threshold shift is the vacuum step of a blank, which is the same stack with a layer of HfO₂, less this stack's.", "check_against_measurements": "This method missed its check: for six elements, differences between mean shifts were 0.32 V off, where 0.25 was allowed and predicting no change gives 0.44. That supports a large change's direction, and not its size. The other quantities are unchecked. No measured shift was compared for Be. No measured shift was compared for Ga.", "limits": "There is no silicon channel, gate metal or fixed charge, and the layer was put at the interface by hand. The potentials have no explicit long-range electrostatics. PET-MAD's energies favour large dipoles more than r²SCAN's do, so it probably exaggerates differences between layers. The slab's free faces can set its gap. The melt's height is fixed by an assumed volume for each oxide, which the added thickness mostly repeats.", "note": "This is one small glass. Its step scatters from glass to glass by 0.6 to 1.2 V, depending on the layer, so only the mean of many is a prediction. A state's shares are as the DFT code divides it among the atoms, and another division would give other shares.", "zero_of_the_shifts": "The blank only adds HfO₂ to HfO₂, which should shift nothing, yet its vacuum step lies 0.26 ± 0.05 V from that of the stack with no layer, for an unknown cause. So the zero of these shifts is unsure by about that much, and those from the blank were mostly more negative than the measured ones.", "threshold_shift_of_all_cells_V": {"mean": 0.03, "standard_error": 0.076, "cells": 126, "mean_from_the_stack_with_no_layer": 0.293}, "r2SCAN": {"vacuum_step_hafnia_less_silica_eV": -1.843, "slab_gap_eV": 3.836, "highest_filled_state_shares": {"O": 0.93, "Si": 0.01, "Hf": 0.04, "Be": 0.01, "Ga": 0.0}, "lowest_empty_state_shares": {"O": 0.49, "Si": 0.01, "Hf": 0.2, "Be": 0.01, "Ga": 0.29}, "threshold_shift_V": 0.381, "largest_force_left_eV_per_angstrom": 0.109, "dopants": {"Be": {"effective_coordination_number": 3.0, "oxygen_bond_angstrom": 1.563, "share_of_its_oxygens_on_Si": 0.44, "share_of_its_oxygens_on_Hf": 0.44}, "Ga": {"effective_coordination_number": 4.17, "oxygen_bond_angstrom": 1.89, "share_of_its_oxygens_on_Si": 0.2, "share_of_its_oxygens_on_Hf": 0.73}}, "Si_O_Si_bridges": 44, "oxygens_on_one_Si": 8, "O_O_bonds": 0}, "structure_from_the_learned_potentials": {"cell_angstrom": [10.5, 10.5, 28.0], "elements": "O Si O O O O O O O O O O O Si Si Si O O Si Si O O O O Si Si O Si Si O Si O Si O O O O Si O Si Si O O O Si O O O O O Si O O O O O O O Si O Si O Si O O Si Si Si Si O O O Hf O O Hf Hf O O O O O O O O O O O O Hf O O O Hf O Hf O O O O O O Hf O Hf O O Hf Hf Hf O O Hf O O O Hf Hf O O O O Hf O Hf Hf O Hf O Hf O Hf O O Hf Hf O O O Hf O O O Hf Be O Ga O Be O Be Ga O Ga O O O O O Ga O Be", "tags": "011001110001000011001101111100011001001110000010100101100001111000110011111211222221112122211112112122211122112122221122112121221122211222111212111111111111111111", "positions_angstrom": [[9.02, 7.674, 6.067], [8.793, 8.806, 12.06], [3.283, 6.487, 10.718], [6.569, 7.898, 8.677], [5.704, 0.952, 7.719], [3.452, 9.526, 12.767], [7.452, 8.749, 12.873], [2.592, 1.971, 9.407], [7.184, 9.766, 6.129], [5.627, 4.313, 5.501], [6.888, 3.154, 7.386], [1.245, 3.282, 11.34], [9.786, 10.264, 6.027], [10.114, 6.482, 6.405], [3.222, 9.884, 6.347], [6.782, 3.162, 5.758], [7.244, 4.482, 14.962], [1.651, 6.524, 13.259], [4.653, 4.762, 6.767], [9.652, 3.538, 6.042], [5.727, 5.867, 10.379], [0.771, 6.624, 10.643], [3.261, 10.345, 7.899], [5.894, 2.372, 9.765], [8.513, 1.224, 12.52], [2.027, 6.198, 9.718], [2.257, 10.217, 10.447], [0.393, 6.548, 12.235], [9.175, 4.836, 8.664], [6.327, 1.685, 5.267], [5.993, 0.391, 6.195], [7.04, 10.357, 9.739], [3.355, 0.208, 11.619], [0.166, 2.249, 5.9], [3.303, 5.57, 6.342], [9.377, 2.565, 12.213], [5.41, 5.811, 7.733], [2.508, 6.942, 6.759], [4.783, 0.234, 10.858], [4.417, 5.432, 11.21], [7.67, 8.945, 9.322], [2.224, 7.022, 8.352], [3.272, 8.268, 6.267], [9.987, 6.098, 7.997], [8.67, 9.215, 6.558], [1.891, 0.118, 5.726], [8.479, 8.293, 10.544], [4.352, 3.371, 7.603], [7.064, 1.384, 11.81], [10.084, 5.055, 5.595], [0.534, 0.724, 6.429], [9.639, 4.21, 10.072], [1.067, 7.062, 6.048], [3.177, 1.565, 12.449], [4.622, 5.667, 12.839], [8.748, 9.251, 8.179], [8.274, 3.358, 5.186], [9.363, 3.619, 7.625], [5.638, 2.512, 8.192], [2.013, 4.626, 9.279], [6.18, 0.95, 10.543], [3.461, 0.509, 15.072], [10.206, 3.769, 11.517], [4.597, 10.316, 5.627], [0.81, 0.624, 8.059], [6.348, 6.304, 8.933], [2.444, 3.355, 10.238], [4.114, 9.766, 14.255], [2.168, 0.381, 8.949], [7.698, 5.417, 8.928], [9.312, 10.383, 12.06], [10.143, 5.102, 12.469], [0.106, 7.338, 17.52], [7.184, 0.747, 18.658], [7.163, 8.76, 19.067], [1.862, 0.739, 22.382], [1.775, 9.939, 18.661], [3.562, 6.128, 18.536], [3.61, 7.137, 22.813], [3.61, 9.944, 22.754], [7.109, 9.946, 22.762], [7.112, 1.888, 22.812], [3.611, 4.695, 22.759], [6.835, 1.339, 16.062], [6.93, 3.507, 19.102], [5.493, 5.968, 16.766], [8.851, 4.742, 20.806], [1.899, 8.428, 17.232], [8.86, 7.463, 20.998], [8.86, 0.741, 22.384], [5.359, 9.99, 20.8], [5.196, 3.413, 16.938], [0.029, 0.789, 18.949], [5.433, 9.939, 18.716], [0.15, 8.745, 19.12], [1.861, 5.989, 22.386], [1.528, 5.918, 16.821], [0.075, 3.744, 15.469], [8.85, 9.99, 20.8], [3.84, 3.928, 10.927], [7.109, 4.697, 22.767], [5.36, 4.741, 20.805], [5.362, 0.74, 22.385], [7.109, 5.99, 18.759], [5.296, 4.852, 18.596], [3.566, 9.168, 19.223], [3.611, 1.885, 22.812], [0.112, 3.326, 21.286], [0.143, 2.169, 17.464], [1.92, 4.804, 18.693], [1.858, 4.737, 20.803], [7.032, 8.007, 15.349], [3.613, 8.575, 21.283], [1.862, 2.211, 20.994], [5.361, 7.462, 21.0], [1.858, 9.986, 20.799], [3.646, 7.198, 16.801], [8.774, 4.86, 18.708], [0.109, 9.945, 22.751], [0.112, 7.137, 22.812], [4.563, 0.999, 17.91], [9.341, 0.767, 16.706], [0.112, 8.574, 21.282], [1.834, 0.896, 17.24], [7.111, 3.331, 21.289], [8.866, 10.108, 18.571], [7.112, 7.139, 22.814], [3.612, 3.326, 21.286], [0.138, 3.516, 19.058], [5.31, 4.321, 15.082], [0.113, 1.886, 22.811], [8.86, 5.992, 22.389], [5.363, 2.213, 21.0], [5.198, 8.47, 17.322], [7.079, 7.473, 17.156], [5.362, 5.99, 22.39], [8.861, 2.214, 20.998], [0.11, 4.696, 22.757], [3.831, 8.218, 14.828], [3.468, 1.885, 16.562], [3.621, 3.687, 19.209], [1.861, 7.46, 20.996], [8.96, 8.532, 17.25], [7.11, 8.58, 21.286], [8.274, 1.002, 15.623], [2.019, 3.372, 17.171], [1.83, 4.468, 15.535], [5.321, 2.462, 14.159], [6.781, 8.907, 14.177], [0.057, 6.03, 18.985], [3.767, 2.199, 13.712], [6.868, 2.276, 17.634], [9.969, 7.815, 12.598], [8.891, 4.447, 15.685], [3.129, 3.216, 14.838], [8.995, 5.969, 16.851], [8.076, 1.138, 14.091], [8.662, 3.31, 17.28], [5.705, 10.138, 14.243], [3.365, 6.759, 13.682], [3.484, 5.686, 15.263], [6.335, 1.236, 14.527]]}, "structure_after_r2SCAN": {"cell_angstrom": [10.5, 10.5, 28.0], "elements": "O Si O O O O O O O O O O O Si Si Si O O Si Si O O O O Si Si O Si Si O Si O Si O O O O Si O Si Si O O O Si O O O O O Si O O O O O O O Si O Si O Si O O Si Si Si Si O O O Hf O O Hf Hf O O O O O O O O O O O O Hf O O O Hf O Hf O O O O O O Hf O Hf O O Hf Hf Hf O O Hf O O O Hf Hf O O O O Hf O Hf Hf O Hf O Hf O Hf O O Hf Hf O O O Hf O O O Hf Be O Ga O Be O Be Ga O Ga O O O O O Ga O Be", "tags": "011001110001000011001101111100011001001110000010100101100001111000110011111211222221112122211112112122211122112122221122112121221122211222111212111111111111111111", "positions_angstrom": [[9.02, 7.674, 6.067], [8.741, 8.784, 12.038], [3.223, 6.421, 10.746], [6.569, 7.898, 8.677], [5.704, 0.952, 7.719], [3.329, 9.35, 12.647], [7.419, 8.692, 12.865], [2.556, 1.947, 9.441], [7.184, 9.766, 6.129], [5.627, 4.313, 5.501], [6.888, 3.154, 7.386], [1.196, 3.309, 11.369], [9.786, 10.264, 6.027], [10.114, 6.482, 6.405], [3.222, 9.884, 6.347], [6.782, 3.162, 5.758], [6.959, 4.234, 14.789], [1.506, 6.398, 13.184], [4.653, 4.762, 6.767], [9.652, 3.538, 6.042], [5.686, 5.851, 10.366], [0.698, 6.603, 10.59], [3.261, 10.345, 7.899], [5.848, 2.346, 9.767], [8.424, 1.188, 12.498], [1.985, 6.176, 9.702], [2.198, 10.112, 10.374], [0.269, 6.505, 12.165], [9.175, 4.836, 8.664], [6.327, 1.685, 5.267], [5.993, 0.391, 6.195], [7.005, 10.337, 9.734], [3.268, 0.072, 11.553], [0.166, 2.249, 5.9], [3.303, 5.57, 6.342], [9.302, 2.519, 12.176], [5.41, 5.811, 7.733], [2.508, 6.942, 6.759], [4.719, 0.184, 10.84], [4.385, 5.366, 11.181], [7.661, 8.944, 9.31], [2.224, 7.022, 8.352], [3.272, 8.268, 6.267], [9.987, 6.098, 7.997], [8.67, 9.215, 6.558], [1.891, 0.118, 5.726], [8.45, 8.263, 10.527], [4.352, 3.371, 7.603], [6.972, 1.344, 11.802], [10.084, 5.055, 5.595], [0.534, 0.724, 6.429], [9.616, 4.153, 10.044], [1.067, 7.062, 6.048], [2.971, 1.407, 12.366], [4.552, 5.523, 12.826], [8.748, 9.251, 8.179], [8.274, 3.358, 5.186], [9.363, 3.619, 7.625], [5.638, 2.512, 8.192], [1.972, 4.601, 9.271], [6.11, 0.911, 10.524], [3.247, 0.241, 15.001], [10.13, 3.732, 11.505], [4.597, 10.316, 5.627], [0.81, 0.624, 8.059], [6.348, 6.304, 8.933], [2.384, 3.337, 10.247], [3.922, 9.543, 14.159], [2.168, 0.381, 8.949], [7.698, 5.417, 8.928], [9.238, 10.36, 12.024], [9.971, 5.088, 12.406], [-0.244, 7.01, 17.316], [6.862, 0.413, 18.495], [6.821, 8.43, 18.884], [1.506, 0.397, 22.183], [1.435, 9.608, 18.465], [3.231, 5.801, 18.358], [3.255, 6.796, 22.615], [3.255, 9.603, 22.556], [6.754, 9.604, 22.564], [6.757, 1.546, 22.614], [3.256, 4.353, 22.561], [6.535, 0.997, 15.927], [6.608, 3.173, 18.922], [5.171, 5.653, 16.598], [8.496, 4.4, 20.607], [1.553, 8.114, 17.038], [8.504, 7.121, 20.8], [8.505, 0.399, 22.186], [5.004, 9.648, 20.602], [4.903, 3.123, 16.773], [-0.292, 0.462, 18.801], [5.101, 9.626, 18.534], [-0.198, 8.416, 18.918], [1.506, 5.648, 22.188], [1.189, 5.602, 16.652], [-0.214, 3.47, 15.229], [8.495, 9.648, 20.602], [3.803, 3.868, 10.908], [6.754, 4.355, 22.569], [5.005, 4.399, 20.607], [5.007, 0.398, 22.187], [6.781, 5.654, 18.565], [4.96, 4.527, 18.41], [3.224, 8.82, 19.017], [3.255, 1.544, 22.614], [-0.244, 2.984, 21.088], [-0.167, 1.828, 17.323], [1.579, 4.495, 18.504], [1.503, 4.395, 20.605], [6.637, 7.628, 15.142], [3.258, 8.233, 21.085], [1.506, 1.869, 20.796], [5.006, 7.12, 20.802], [1.503, 9.644, 20.6], [3.304, 6.925, 16.66], [8.447, 4.526, 18.502], [-0.247, 9.603, 22.553], [-0.244, 6.796, 22.614], [4.278, 0.728, 17.772], [9.041, 0.419, 16.585], [-0.244, 8.232, 21.084], [1.543, 0.602, 17.102], [6.756, 2.989, 21.091], [8.534, 9.775, 18.389], [6.757, 6.797, 22.616], [3.256, 2.984, 21.087], [-0.204, 3.192, 18.878], [5.04, 4.134, 14.915], [-0.243, 1.544, 22.613], [8.504, 5.65, 22.191], [5.008, 1.871, 20.802], [4.884, 8.158, 17.155], [6.748, 7.146, 16.965], [5.007, 5.649, 22.192], [8.506, 1.872, 20.8], [-0.246, 4.354, 22.559], [3.605, 8.011, 14.725], [3.175, 1.636, 16.441], [3.271, 3.344, 19.004], [1.506, 7.118, 20.798], [8.606, 8.208, 17.054], [6.755, 8.238, 21.088], [7.999, 0.759, 15.527], [1.663, 3.076, 16.99], [1.515, 4.195, 15.354], [5.074, 2.235, 14.053], [6.566, 8.671, 14.066], [-0.289, 5.714, 18.8], [3.547, 2.043, 13.603], [6.503, 1.943, 17.478], [9.92, 7.804, 12.585], [8.607, 4.13, 15.48], [2.862, 2.985, 14.711], [8.676, 5.646, 16.664], [7.957, 1.086, 14.044], [8.358, 2.98, 17.07], [5.512, 9.911, 14.121], [3.211, 6.568, 13.582], [3.178, 5.451, 15.127], [6.064, 1.021, 14.412]]}, "run_times": ["melt and quench of 2 cells with the learned potential PET-MAD, 64 runs (162 atoms): 2,162 to 5,181 s each on 4 vCPUs (AMD EPYC, Intel Xeon).", "r²SCAN relaxation, 127 runs (162 atoms): 99 to 544 s each on 16 vCPUs (AMD EPYC, Intel Xeon).", "HSE06 single point, 4 runs (162 atoms): 390 to 727 s each on 16 vCPUs (AMD EPYC, Intel Xeon)."]}